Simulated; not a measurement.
{"formula": "Y5Se4S", "space_group": "I4/mmm", "property": "relaxed structure and formation energy", "method": {"name": "r²SCAN", "program": "dft", "known_error": "On compounds other than oxides and halides in our tests, it missed measured formation enthalpies by 0.06 eV per atom and volumes by 1.6% on average. Its competing phases and elements may have used one too. Put on one zero, their energies agreed within 0.13 meV per atom in nine of ten, but about one magnetic run in fifty ended in another state."}, "notes": ["A learned potential took the relaxation's first steps, and DFT finished it. No distortion of lower symmetry was looked for, except any that an order of spins or orbitals brings, so the crystal may be unstable against one.", "The hull is built from a list of measured and predicted phases of these elements, in the same method. Most of those were relaxed by a learned potential and then loosely by DFT, which in a few left the potential's cell as it was.", "In our tests the cohesive energies of 22 transition metals missed by 0.4 eV per atom on average, and a compound carries its elements' errors in proportion.", "The states at the Fermi level are averaged over about 0.1 eV.", "A label such as Y1 counts that element's sites, in the structure's order.", "The formation energy is relative to hcp Y (ferromagnetic in r²SCAN, unlike the real metal; the moments lower that metal by about 40 meV per Y atom), trigonal Se and orthorhombic S₈.", "Our list of phases has no other structure of this formula, so none was compared."], "structure": {"cell": {"a": 4.027, "c": 28.811}, "sites": [["Y", "2a", 0, 0, 0], ["Y", "4e", 0, 0, 0.2045], ["Y", "4e", 0, 0, 0.4066], ["Se", "4e", 0, 0, 0.1012], ["Se", "4e", 0, 0, 0.3044], ["S", "2b", 0, 0, 0.5]], "relaxed_in": "r²SCAN", "before_relaxation": {"source": "a calculated one from the Alexandria database", "space_group": "I4/mmm", "cell": {"a": 4.039, "c": 28.988}, "sites": [["Y", "2a", 0, 0, 0], ["Y", "4e", 0, 0, 0.2055], ["Y", "4e", 0, 0, 0.4073], ["Se", "4e", 0, 0, 0.1014], ["Se", "4e", 0, 0, 0.3051], ["S", "2b", 0, 0, 0.5]]}}, "values": {"formation_energy_eV_per_atom": -2.051, "energy_above_hull_meV_per_atom": 19, "cohesive_energy_eV_per_atom": 5.42, "band_gap_eV": 0.0, "states_at_fermi_level_per_eV_per_atom": 0.48, "unenhanced_sommerfeld_coefficient_mJ_per_K2_per_mol_of_atoms": 1.12, "density_g_per_cm3": 5.63, "volume_Å3_per_atom": 23.36, "magnetic_order": "none", "dimensions_of_bonding": 3, "is_polar": false, "nearest_neighbours_Å": {"Y–S": 2.69, "Y–Se": 2.86}, "neighbours": {"Y1": "4 S at 2.85 Å and 2 Se at 2.92 Å [YS₄Se₂ octahedron]", "Y2": "6 Se (4 at 2.86, 1 at 2.88 and 1 at 2.98 Å) [YSe₆ octahedron, angles 85 to 95°]", "Y3": "1 S at 2.69 Å and 5 Se (4 at 2.86 and 1 at 2.94 Å) [YSSe₅ octahedron, angles 85 to 95°]", "Se1": "6 Y (4 at 2.86, 1 at 2.92 and 1 at 2.98 Å)", "Se2": "6 Y (4 at 2.86, 1 at 2.88 and 1 at 2.94 Å)", "S": "6 Y (2 at 2.69 and 4 at 2.85 Å)"}, "shortest_distances_of_other_pairs_Å": {"Y–Y": 3.87}, "lowest_mixture_of_other_formulas": [{"formula": "Y6Se5S", "space_group": "C2/m", "share_of_atoms": 0.9, "formation_energy_eV_per_atom": -2.061, "structure_is_from": "Alexandria"}, {"formula": "Y2SeS", "space_group": "R-3m", "share_of_atoms": 0.1, "formation_energy_eV_per_atom": -2.153, "structure_is_from": "Alexandria"}], "energy_above_that_mixture_meV_per_atom": 19}, "notes_on_the_results": {"notes": ["Through its 2 Se and 4 S, Y1 shares edges with 12 Y, and corners with 6 Y (Y–S/Se–Y 180°). Through its 6 Se, Y2 shares edges with 12 Y, and corners with 6 Y (Y–Se–Y 170 to 180°). Through its 5 Se and 1 S, Y3 shares edges with 12 Y, and corners with 6 Y (Y–S/Se–Y 171 to 180°).", "The relaxed crystal is itself among the listed phases, one from Alexandria.", "No lower state came from starting with parallel or opposed spins."]}, "run_times": {"relaxation_and_ground_state": ["The learned potential PET-MAD, first guess at the structure, which DFT may not use (10 atoms): 17 s on 4 vCPUs (AMD EPYC).", "r²SCAN single point, 9 runs (10 atoms): from 8 s (200 k-points, light settings) to 20 s (400 k-points) on 4 vCPUs (AMD EPYC), summing to 2.2 min.", "r²SCAN single point, 4 runs (20 atoms, spin-polarised, light settings): from 14 s (72 k-points) to 22 s (100 k-points) on 16 vCPUs (AMD EPYC), summing to 73 s.", "r²SCAN relaxation, 2 runs (10 atoms): 10 s (243 k-points, 7 steps) and 12 s (400 k-points, 4 steps) on 16 vCPUs (AMD EPYC).", "r²SCAN single point with band energies (10 atoms, 200 k-points, bands at 106 k-points): 11 s on 16 vCPUs (AMD EPYC).", "Together these used 38 vCPU-minutes."]}}